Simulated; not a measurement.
{"formula": "AgZn2AlS4", "space_group": "I-42m", "property": "Raman spectrum", "method": {"name": "harmonic modes at Γ, from force constants, Born charges and Raman tensors by perturbation theory in r²SCAN, with Placzek's formula for a powder's areas at 532 nm and 300 K, off resonance", "program": "The DFT code, with our own scripts for the modes, their symmetries and their areas", "known_error": "In our tests on 40 insulators, half of 110 measured Raman lines were met within 1.4%, and nine in ten within 7%; the line of largest area was the one that is measured strongest in 8 of 10 crystals (whose spectra we took from memory), and no efficiency was set against a measured one."}, "notes": ["Strongest means of largest area. Widths aren't calculated, and a narrow line may stand taller.", "Only a few kinds of bond are examined in naming a mode's motion, so it may also stretch others.", "The remaining notes are on the crystal's structure and ground state.", "r²SCAN puts Cu's and Ag's filled d levels too high, so such a compound's gap is typically 0.6 to 1.1 eV too narrow, and can close."], "caution": "Some of these results are doubtful; see the notes after them.", "values": {"lines_allowed_by_symmetry": 14, "strongest_line_cm-1": 277, "strongest_line_percent_of_area": 31, "strongest_line_efficiency_1e-9_per_cm_per_sr": 150, "total_efficiency_1e-9_per_cm_per_sr": 490, "lines": [{"frequency_cm-1": 58, "symmetry": "E", "area_percent_of_strongest": 19, "kinetic_energy_and_motion": "Ag 54%, Zn 31%, S 15%"}, {"frequency_cm-1": 77, "symmetry": "B2", "area_percent_of_strongest": 39, "kinetic_energy_and_motion": "Ag 67%"}, {"frequency_cm-1": 95, "symmetry": "B1", "area_percent_of_strongest": 2, "kinetic_energy_and_motion": "Zn 90%"}, {"frequency_cm-1": 133, "symmetry": "E", "area_percent_of_strongest": "<1", "kinetic_energy_and_motion": "Zn 70%, S 17%"}, {"frequency_cm-1": 182, "symmetry": "E", "area_percent_of_strongest": 72, "kinetic_energy_and_motion": "S 38%, Zn 32%, Ag 16%"}, {"frequency_cm-1": 231, "symmetry": "B2", "area_percent_of_strongest": 4, "kinetic_energy_and_motion": "Zn 54%, S 37%; stretches Zn–S"}, {"frequency_cm-1": 257, "symmetry": "B2", "area_percent_of_strongest": 17, "kinetic_energy_and_motion": "S 77%, Al 17%"}, {"frequency_cm-1": 270, "symmetry": "E", "area_percent_of_strongest": 15, "kinetic_energy_and_motion": "S 77%, Zn 17%; stretches Zn–S"}, {"frequency_cm-1": 277, "symmetry": "A1", "area_percent_of_strongest": 100, "kinetic_energy_and_motion": "S 100%"}, {"frequency_cm-1": 295, "symmetry": "E", "area_percent_of_strongest": 5, "kinetic_energy_and_motion": "S 77%, Zn 17%; stretches Zn–S"}, {"frequency_cm-1": 313, "symmetry": "B1", "area_percent_of_strongest": "<1", "kinetic_energy_and_motion": "S 90%; stretches Zn–S"}, {"frequency_cm-1": 358, "symmetry": "A1", "area_percent_of_strongest": 44, "kinetic_energy_and_motion": "S 100%"}, {"frequency_cm-1": 431, "symmetry": "E", "area_percent_of_strongest": 2, "kinetic_energy_and_motion": "Al 57%, S 43%; stretches Al–S"}, {"frequency_cm-1": 447, "symmetry": "B2", "area_percent_of_strongest": "<1", "kinetic_energy_and_motion": "Al 59%, S 41%; stretches Al–S"}], "optical_modes_by_where_symmetry_allows_them": {"Raman": "2A1 + 2B1", "Raman and infrared": "4B2 + 6E", "neither Raman nor infrared": "A2"}, "mean_electronic_permittivity": 5.4}, "structure": {"cell": {"a": 5.538, "c": 10.63}, "sites": [["Ag", "2a", 0, 0, 0], ["Zn", "4d", 0, 0.5, 0.25], ["Al", "2b", 0, 0, 0.5], ["S", "8i", 0.2292, 0.2292, 0.3711]], "relaxed_in": "r²SCAN", "starting_structure": "a calculated one from the Alexandria database"}, "ground_state": {"method": "r²SCAN", "program": "dft", "energy_above_hull_meV_per_atom": 13, "magnetic_order": "none"}, "notes_on_the_results": {"notes": ["The line at 182 cm⁻¹ is 72% as strong as the strongest, so the calculation's error could make them change places.", "In the vibration at 277 cm⁻¹, with the largest move of an atom taken as 0.1 Å, the first-order changes of length include +0.02 Å for Al–S (2.26 Å long), +0.03 Å for Zn–S (2.35 Å long) and −0.10 Å for Ag–S (2.52 Å long).", "With a least direct gap of only 2.42 eV in r²SCAN, the Raman strengths are rough, and in our test a gap of 1.2 eV gave ZnO the wrong strongest line. They grow fast as a gap narrows, so any error in the gap shows in them, and a laser of 2.33 eV that is near the real gap, or above it, gives other strengths, by resonance.", "Polar modes are given at their transverse frequencies, with only the Raman area that is scattered within about 15 cm⁻¹ of those. Their longitudinal and oblique waves scatter at other frequencies, up to 483 cm⁻¹, and are left out of the lines, the total and the shares.", "A separate calculation of its harmonic spectrum, by frozen waves, found no imaginary mode at its own wavevectors."]}, "run_times": {"this_property": ["r²SCAN DFPT Γ-point phonons, permittivity and Born charges with their ground state (8 atoms, 5×5×5 k-mesh, further k-points of its own for the field's response): 22 s on 16 vCPUs (AMD EPYC).", "r²SCAN DFPT Raman tensors and χ⁽²⁾ with their ground state (8 atoms, 4×4×4 k-mesh, 6×6×6 k-mesh for the density and further k-points of its own for the field's response): 82 s on 16 vCPUs (AMD EPYC).", "Together these used 28 vCPU-minutes."]}}